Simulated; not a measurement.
{"formula": "PdBi2", "space_group": "Fm-3m", "property": "orbital make-up of the electronic states", "method": {"name": "r²SCAN+rVV10, with Löwdin's projections of the states", "program": "our DFT code", "known_error": "In our tests on 61 crystals, our DFT code and VASP agreed within 0.05 eV on a centre and 1 point on a share nine times in ten, but another choice of orbitals often changes a share by 10 to 60% of itself, and typically moves a centre by 0.1 eV, or by 0.3 for an early metal's d and 0.7 for a metal's p."}, "notes": ["Our DFT code projects the states on free atoms' orbitals, made orthogonal by Löwdin's method, and our own script averages over energy, so counts and shares are approximate.", "A shell's centre is the mean energy of the middle 80% of its filled states, over all its element's atoms, and its marks are the means around their 10% and 90% points. Its count includes its share of the bonds, so a formally empty shell has one too.", "Energies are from the Fermi level, and states are counted down to −12 eV, or −17 for Bi 6s and Bi 6p. A shell may have gaps between its marks, so its centre is a mean and needn't be a level. Weight in a distant band can pull a mark far out, and the centre too.", "Densities of states are of both spins, and are converged to about 5%, except beside narrow peaks and in dips. Those at the Fermi level are averaged over about 0.1 eV, so beside a steep edge they take in its tail.", "The rest of the states lies in shells that aren't named, such as most elements' outer s, or in no orbital, as between the atoms. Most metals' empty p shells aren't projected on, so their neighbours' counts and shares take in part of that weight.", "These states are calculated without spin–orbit coupling, which would split Bi 6p."], "values": {"filled_shells": {"Pd 4d": {"electrons_per_atom": 9.3, "centre_eV": -3.26, "lower_mark_eV": -4.5, "upper_mark_eV": -1.9}, "Bi 6s": {"electrons_per_atom": 1.9, "centre_eV": -10.86, "lower_mark_eV": -12.6, "upper_mark_eV": -4.3}, "Bi 6p": {"electrons_per_atom": 3.1, "centre_eV": -3.17, "lower_mark_eV": -6.6, "upper_mark_eV": -0.7}}, "states_at_the_fermi_level_per_eV_per_atom": 0.34, "mean_states_per_eV_per_atom_in_ranges_from_the_fermi_level": {"−1.5 to 0 eV": 0.54, "−0.3 to 0 eV": 0.29, "0 to 0.3 eV": 0.34, "0 to 1.5 eV": 0.36}, "shares_at_the_fermi_level_percent": {"Bi 6p": 65, "Pd 4d": 18, "Bi 6s": 10, "the rest": 6}, "states_at_the_fermi_level_per_eV_per_atom_of_its_element": {"Pd 4d": 0.18, "Bi 6s": 0.054, "Bi 6p": 0.33}}, "structure": {"cell": {"a": 6.77}, "sites": [["Pd", "4a", 0, 0, 0], ["Bi", "8c", 0.25, 0.25, 0.25]], "relaxed_in": "r²SCAN+rVV10", "starting_structure": "a calculated one from the Alexandria database"}, "ground_state": {"method": "r²SCAN+rVV10", "program": "our DFT code", "energy_above_hull_meV_per_atom": 0, "magnetic_order": "none"}, "notes_on_the_results": {"notes": ["Within 1.5 eV of the Fermi level the density of states, per eV and atom and averaged over about 0.1 eV, is highest (0.79) at −1.00 eV. Within 1.5 eV of the Fermi level it is lowest (0.28) at +0.85 eV."]}, "run_times": {"this_property": ["Our DFT code, r²SCAN+rVV10 single point with density of states (3 atoms, 9×9×9 k-mesh, 17×17×17 k-mesh for the density of states): 8 s on 4 vCPUs (AMD EPYC)."]}}